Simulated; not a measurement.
{"formula": "C22H34Cu2I2O4S4", "space_group": "C2/m", "property": "band gap", "method": {"name": "HSE06, without phonons or spin–orbit coupling, but for the values that name the coupling", "program": "dft", "known_error": "In our tests on 80 compounds of Cu or Ag, HSE06 missed the measured gap by 0.35 eV on average, and was usually too narrow."}, "notes": ["The change that spin–orbit coupling makes to the gap is from HSE06 made self-consistent with it.", "Coordinates of k are in the reciprocal axes of the conventional cell.", "The remaining notes are on the crystal's structure and ground state.", "r²SCAN binds monovalent Cu in halides too weakly against divalent Cu and the metal, by 0.3 to 0.5 eV for each Cu atom in our tests against measurement. So it makes the real CuCl, CuBr and CuI unstable, and halides with less Cu too stable."], "values": {"band_gap_eV": 3.59, "gap_type": "indirect", "valence_top_at": "zone-boundary point k = (0.5, 0.5, −0.5)", "conduction_bottom_at": "zone-boundary point k = (0.5, 0.5, 0)", "least_direct_gap_eV": 3.64, "least_direct_gap_at": "zone-boundary point k = (0.5, 0.5, 0)", "band_gap_with_spin_orbit_eV": 3.51, "least_direct_gap_with_spin_orbit_eV": 3.55}, "structure": {"cell": {"a": 8.159, "b": 18.673, "c": 9.286, "beta": 106.4}, "sites": [["Cu", "4i", 0.1692, 0, 0.5552], ["H", "4g", 0, 0.3685, 0], ["H", "8j", 0.0825, 0.1491, 0.1324], ["H", "8j", 0.0846, 0.3668, 0.7806], ["H", "8j", 0.102, 0.4439, 0.6772], ["H", "8j", 0.0769, 0.1559, 0.627], ["H", "8j", 0.1932, 0.1954, 0.0208], ["H", "8j", 0.2156, 0.2389, 0.3716], ["H", "8j", 0.159, 0.2628, 0.7567], ["H", "8j", 0.2095, 0.1305, 0.8027], ["C", "4g", 0, 0.4267, 0], ["C", "8j", 0.01, 0.4624, 0.8708], ["C", "8j", 0.0252, 0.418, 0.7414], ["C", "8j", 0.0806, 0.1972, 0.0637], ["C", "8j", 0.2361, 0.265, 0.272], ["C", "8j", 0.2087, 0.1578, 0.6984], ["O", "8j", 0.086, 0.2608, 0.1493], ["S", "8j", 0.1765, 0.3974, 0.4017], ["I", "4i", 0.0266, 0, 0.2598]], "relaxed_in": "r²SCAN+rVV10", "starting_structure": "a measured one from the Crystallography Open Database"}, "ground_state": {"method": "r²SCAN+rVV10", "program": "dft", "energy_above_hull_meV_per_atom": 147, "band_gap_eV": 2.54, "band_gap_with_spin_orbit_eV": 2.49, "magnetic_order": "none"}, "run_times": {"this_property": ["HSE06 single point with band energies (68 atoms, 20 k-points, bands at 3 k-points): 46 s on 32 vCPUs (AMD EPYC).", "HSE06 single point with band energies (68 atoms, 6 k-points, bands at 3 k-points): 29 s on 16 vCPUs (AMD EPYC).", "HSE06+SOC single point with band energies (68 atoms, 6 k-points, bands at 3 k-points): 2.0 min on 32 vCPUs (AMD EPYC).", "Together these used 96 vCPU-minutes."]}}